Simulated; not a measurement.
{"series": "Wet etching of Si–OH at a corner of the cube Si₈O₁₂, whose other corners bear H, with 3 further water molecules", "what_changes": "the etchant", "about": "These values are gathered from the members' own records, and the series may have further members that aren't given here. A pair of members is compared in the methods that have both. The methods disagree on it if two put it in opposite orders, each by more than any stated margin, and it's otherwise too close to tell if one is within that margin. Signs are counted likewise. A percentage is null where the mean size is within the margin. Agreement between methods doesn't show that they're right.", "quantities": [{"quantity": "the free-energy barrier at 25 °C, in kJ/mol, as the largest rise from the separate reactants, their complex or an intermediate", "methods_and_checks": ["Each cluster is a free molecule, whose name gives the bond that breaks after a dash, or as atoms 1 and 2 of its SMILES, and one step's rate isn't a film's etch rate. The functionals' values are def2-TZVPD single points by PySCF 2.15.1, in SMD water unless another continuum is named, on B3LYP-D4's structures, which a learned potential proposed, and with B3LYP-D4's vibrations. Any CCSD(T) is Psi4 1.11's DLPNO, with MP2's correction to the basis limit and ωB97M-V's solvation. The separate reactants are the cluster alone, and the etchant with its waters, each at 1 mol/L but for water, which is pure. Every method's barrier is along the path whose top is the lowest found by ωB97M-V, though it may start from a minimum beside that path, and every method's highest free energy is on that same path, which needn't be the lowest by the other methods. These calculations missed their check against measurements. ωB97M-V's barriers are 13 kJ/mol (17%) off on average for molecules in water, and order 49 of 53 clearly different pairs rightly, but its differences are about as far off as the measured ones are large. Against films' etch rates it's 27 kJ/mol (30%) off for Si, Ge and their compounds, and 44 (54%) too low for metals' oxides. It orders only 24 of 35 clear pairs of films rightly, and wrongly makes nitride faster than silica in dilute HF, and Ge slower than Si in H₂O₂.", {"for": ["OH⁻", "water, helped by H₃PO₄"], "about": "Water's own path also runs in such a bath, so a barrier above water's doesn't mean that this etchant slows the step."}, {"for": ["HF with H₃O⁺"], "about": "The etchant's parts start together, and the cost of bringing them together from a dilute bath is left out."}], "members": [{"member": "water", "note": "Associative.", "ωB97M-V": 97.5, "PBE0-D3(BJ)": 91.8, "r²SCAN-D4": 82.6, "LC-ωPBE-D3(BJ)": 93.1, "ωB97M-V in C-PCM": 110.5}, {"member": "OH⁻", "note": "Associative.", "ωB97M-V": 65.3, "PBE0-D3(BJ)": 68.9, "r²SCAN-D4": 64.6, "LC-ωPBE-D3(BJ)": 67.8, "ωB97M-V in C-PCM": 64.0}, {"member": "HF", "note": "Associative.", "ωB97M-V": 61.5, "PBE0-D3(BJ)": 63.5, "r²SCAN-D4": 53.2, "LC-ωPBE-D3(BJ)": 62.9, "ωB97M-V in C-PCM": 78.0}, {"member": "F⁻", "note": "Associative.", "ωB97M-V": 110.2, "PBE0-D3(BJ)": 112.4, "r²SCAN-D4": 99.5, "LC-ωPBE-D3(BJ)": 120.8, "ωB97M-V in C-PCM": 109.1}, {"member": "HF₂⁻", "note": "Associative.", "ωB97M-V": 67.4, "PBE0-D3(BJ)": 69.1, "r²SCAN-D4": 58.3, "LC-ωPBE-D3(BJ)": 72.1, "ωB97M-V in C-PCM": 70.5}, {"member": "HF with H₃O⁺", "note": "Associative. Its zero leaves out the coming together of HF and H₃O⁺ from a dilute bath, whose free energy is +21 kJ/mol by ωB97M-V at 1 mol/L, from three waters round each.", "ωB97M-V": 74.4, "PBE0-D3(BJ)": 80.9, "r²SCAN-D4": 73.5, "LC-ωPBE-D3(BJ)": 77.6, "ωB97M-V in C-PCM": 83.5}, {"member": "H₃PO₄", "note": "Associative.", "ωB97M-V": 73.3, "PBE0-D3(BJ)": 72.0, "r²SCAN-D4": 72.0, "LC-ωPBE-D3(BJ)": 69.6, "ωB97M-V in C-PCM": 77.9}, {"member": "water, helped by H₃PO₄", "note": "Associative. Its record lists a doubt.", "ωB97M-V": 85.8, "PBE0-D3(BJ)": 79.3, "r²SCAN-D4": 72.7, "LC-ωPBE-D3(BJ)": 78.7, "ωB97M-V in C-PCM": 87.7}], "agreement": {"margin": 4.0, "all methods": {"on_each_member's_sign": {"agree": 8, "disagree": 0}, "on_each_pair's_order": {"agree": 18, "disagree": 3, "too_close_to_tell": 7}}, "PBE0-D3(BJ) against ωB97M-V": {"on_each_member's_sign": {"agree": 8, "disagree": 0}, "on_each_pair's_order": {"agree": 22, "disagree": 0, "too_close_to_tell": 6}, "mean_difference": 0.312, "mean_absolute_difference_as_percent_of_the_mean_size": 4.6, "mean_absolute_difference_in_changes_between_members_as_percent_of_their_mean_size": 26.6}, "r²SCAN-D4 against ωB97M-V": {"on_each_member's_sign": {"agree": 8, "disagree": 0}, "on_each_pair's_order": {"agree": 23, "disagree": 0, "too_close_to_tell": 5}, "mean_difference": -7.38, "mean_absolute_difference_as_percent_of_the_mean_size": 9.3, "mean_absolute_difference_in_changes_between_members_as_percent_of_their_mean_size": 33.9}, "LC-ωPBE-D3(BJ) against ωB97M-V": {"on_each_member's_sign": {"agree": 8, "disagree": 0}, "on_each_pair's_order": {"agree": 22, "disagree": 0, "too_close_to_tell": 6}, "mean_difference": 0.9, "mean_absolute_difference_as_percent_of_the_mean_size": 5.9, "mean_absolute_difference_in_changes_between_members_as_percent_of_their_mean_size": 34.3}, "ωB97M-V in C-PCM against ωB97M-V": {"on_each_member's_sign": {"agree": 8, "disagree": 0}, "on_each_pair's_order": {"agree": 22, "disagree": 1, "too_close_to_tell": 5}, "mean_difference": 5.72, "mean_absolute_difference_as_percent_of_the_mean_size": 8.0, "mean_absolute_difference_in_changes_between_members_as_percent_of_their_mean_size": 39.1}}}, {"quantity": "the path's highest free energy above the separate reactants at 25 °C, in kJ/mol", "methods_and_checks": ["Each cluster is a free molecule, whose name gives the bond that breaks after a dash, or as atoms 1 and 2 of its SMILES, and one step's rate isn't a film's etch rate. The functionals' values are def2-TZVPD single points by PySCF 2.15.1, in SMD water unless another continuum is named, on B3LYP-D4's structures, which a learned potential proposed, and with B3LYP-D4's vibrations. Any CCSD(T) is Psi4 1.11's DLPNO, with MP2's correction to the basis limit and ωB97M-V's solvation. The separate reactants are the cluster alone, and the etchant with its waters, each at 1 mol/L but for water, which is pure. Every method's barrier is along the path whose top is the lowest found by ωB97M-V, though it may start from a minimum beside that path, and every method's highest free energy is on that same path, which needn't be the lowest by the other methods. These calculations missed their check against measurements. ωB97M-V's barriers are 13 kJ/mol (17%) off on average for molecules in water, and order 49 of 53 clearly different pairs rightly, but its differences are about as far off as the measured ones are large. Against films' etch rates it's 27 kJ/mol (30%) off for Si, Ge and their compounds, and 44 (54%) too low for metals' oxides. It orders only 24 of 35 clear pairs of films rightly, and wrongly makes nitride faster than silica in dilute HF, and Ge slower than Si in H₂O₂.", {"for": ["OH⁻", "water, helped by H₃PO₄"], "about": "Water's own path also runs in such a bath, so a barrier above water's doesn't mean that this etchant slows the step."}, {"for": ["HF with H₃O⁺"], "about": "The etchant's parts start together, and the cost of bringing them together from a dilute bath is left out."}], "members": [{"member": "water", "ωB97M-V": 97.5, "PBE0-D3(BJ)": 91.8, "r²SCAN-D4": 82.6, "LC-ωPBE-D3(BJ)": 93.1, "ωB97M-V in C-PCM": 110.5}, {"member": "OH⁻", "ωB97M-V": 46.1, "PBE0-D3(BJ)": 52.1, "r²SCAN-D4": 43.6, "LC-ωPBE-D3(BJ)": 53.8, "ωB97M-V in C-PCM": 44.4}, {"member": "HF", "ωB97M-V": 61.5, "PBE0-D3(BJ)": 63.5, "r²SCAN-D4": 53.2, "LC-ωPBE-D3(BJ)": 62.9, "ωB97M-V in C-PCM": 78.0}, {"member": "F⁻", "ωB97M-V": 110.2, "PBE0-D3(BJ)": 112.4, "r²SCAN-D4": 99.5, "LC-ωPBE-D3(BJ)": 120.8, "ωB97M-V in C-PCM": 109.1}, {"member": "HF₂⁻", "ωB97M-V": 67.4, "PBE0-D3(BJ)": 69.1, "r²SCAN-D4": 58.3, "LC-ωPBE-D3(BJ)": 72.1, "ωB97M-V in C-PCM": 70.5}, {"member": "HF with H₃O⁺", "ωB97M-V": 74.4, "PBE0-D3(BJ)": 80.9, "r²SCAN-D4": 73.5, "LC-ωPBE-D3(BJ)": 77.6, "ωB97M-V in C-PCM": 83.5}, {"member": "H₃PO₄", "ωB97M-V": 73.3, "PBE0-D3(BJ)": 72.0, "r²SCAN-D4": 72.0, "LC-ωPBE-D3(BJ)": 69.6, "ωB97M-V in C-PCM": 77.9}, {"member": "water, helped by H₃PO₄", "ωB97M-V": 85.8, "PBE0-D3(BJ)": 79.3, "r²SCAN-D4": 72.7, "LC-ωPBE-D3(BJ)": 78.7, "ωB97M-V in C-PCM": 87.7}], "agreement": {"margin": 4.0, "all methods": {"on_each_member's_sign": {"agree": 8, "disagree": 0}, "on_each_pair's_order": {"agree": 21, "disagree": 1, "too_close_to_tell": 6}}, "PBE0-D3(BJ) against ωB97M-V": {"on_each_member's_sign": {"agree": 8, "disagree": 0}, "on_each_pair's_order": {"agree": 25, "disagree": 0, "too_close_to_tell": 3}, "mean_difference": 0.612, "mean_absolute_difference_as_percent_of_the_mean_size": 5.2, "mean_absolute_difference_in_changes_between_members_as_percent_of_their_mean_size": 23.4}, "r²SCAN-D4 against ωB97M-V": {"on_each_member's_sign": {"agree": 8, "disagree": 0}, "on_each_pair's_order": {"agree": 25, "disagree": 0, "too_close_to_tell": 3}, "mean_difference": -7.6, "mean_absolute_difference_as_percent_of_the_mean_size": 9.9, "mean_absolute_difference_in_changes_between_members_as_percent_of_their_mean_size": 26.6}, "LC-ωPBE-D3(BJ) against ωB97M-V": {"on_each_member's_sign": {"agree": 8, "disagree": 0}, "on_each_pair's_order": {"agree": 25, "disagree": 0, "too_close_to_tell": 3}, "mean_difference": 1.55, "mean_absolute_difference_as_percent_of_the_mean_size": 6.9, "mean_absolute_difference_in_changes_between_members_as_percent_of_their_mean_size": 30.9}, "ωB97M-V in C-PCM against ωB97M-V": {"on_each_member's_sign": {"agree": 8, "disagree": 0}, "on_each_pair's_order": {"agree": 24, "disagree": 1, "too_close_to_tell": 3}, "mean_difference": 5.67, "mean_absolute_difference_as_percent_of_the_mean_size": 8.3, "mean_absolute_difference_in_changes_between_members_as_percent_of_their_mean_size": 32.3}}}, {"quantity": "the free energy of the whole reaction with the neutral reagent, between separate molecules with no explicit water at 25 °C, in kJ/mol", "methods_and_checks": ["Each cluster is a free molecule, whose name gives the bond that breaks after a dash, or as atoms 1 and 2 of its SMILES, and one step's rate isn't a film's etch rate. The functionals' values are def2-TZVPD single points by PySCF 2.15.1, in SMD water unless another continuum is named, on B3LYP-D4's structures, which a learned potential proposed, and with B3LYP-D4's vibrations. Any CCSD(T) is Psi4 1.11's DLPNO, with MP2's correction to the basis limit and ωB97M-V's solvation. The separate reactants are the cluster alone, and the etchant with its waters, each at 1 mol/L but for water, which is pure.", "Against eight measured equilibria, ωB97M-V's net reactions are 28 kJ/mol (109%) too favourable for the four in which HF replaces a borate's OH, and 6 (47%) off on average for the rest.", {"for": ["HF"], "about": "Against the NBS tables (Wagman et al., J. Phys. Chem. Ref. Data 11, Suppl. 2, 1982), ωB97M-V in SMD hydrates a lone HF 14 kJ/mol (43%) too weakly, and a water 4 kJ/mol (16%) too strongly, which by itself makes the side with HF too high."}], "members": [{"member": "HF", "ωB97M-V": -27.9, "PBE0-D3(BJ)": -26.7, "r²SCAN-D4": -30.3, "LC-ωPBE-D3(BJ)": -26.3, "ωB97M-V in C-PCM": -25.4}, {"member": "H₃PO₄", "ωB97M-V": 15.8, "PBE0-D3(BJ)": 13.7, "r²SCAN-D4": 16.7, "LC-ωPBE-D3(BJ)": 11.0, "ωB97M-V in C-PCM": 17.3}], "agreement": {"margin": 4.0, "all methods": {"on_each_member's_sign": {"agree": 2, "disagree": 0}, "on_each_pair's_order": {"agree": 1, "disagree": 0}}, "PBE0-D3(BJ) against ωB97M-V": {"on_each_member's_sign": {"agree": 2, "disagree": 0}, "on_each_pair's_order": {"agree": 1, "disagree": 0}, "mean_difference": -0.45, "mean_absolute_difference_as_percent_of_the_mean_size": 7.6, "mean_absolute_difference_in_changes_between_members_as_percent_of_their_mean_size": 7.6}, "r²SCAN-D4 against ωB97M-V": {"on_each_member's_sign": {"agree": 2, "disagree": 0}, "on_each_pair's_order": {"agree": 1, "disagree": 0}, "mean_difference": -0.75, "mean_absolute_difference_as_percent_of_the_mean_size": 7.6, "mean_absolute_difference_in_changes_between_members_as_percent_of_their_mean_size": 7.6}, "LC-ωPBE-D3(BJ) against ωB97M-V": {"on_each_member's_sign": {"agree": 2, "disagree": 0}, "on_each_pair's_order": {"agree": 1, "disagree": 0}, "mean_difference": -1.6, "mean_absolute_difference_as_percent_of_the_mean_size": 14.6, "mean_absolute_difference_in_changes_between_members_as_percent_of_their_mean_size": 14.6}, "ωB97M-V in C-PCM against ωB97M-V": {"on_each_member's_sign": {"agree": 2, "disagree": 0}, "on_each_pair's_order": {"agree": 1, "disagree": 0}, "mean_difference": 2.0, "mean_absolute_difference_as_percent_of_the_mean_size": 9.2, "mean_absolute_difference_in_changes_between_members_as_percent_of_their_mean_size": 2.3}}}]}